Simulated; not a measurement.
{"formula": "VIr", "space_group": "Cmmm", "property": "relaxed structure and ground state", "method": {"name": "r²SCAN", "program": "ABINIT 10.8.3", "in_general": "The crystal is relaxed with density functional theory in ABINIT, a plane-wave PAW code, using r²SCAN, a meta-GGA functional, with spin. DFT starts from a learned potential's guess (PET-MAD or PET-OMat) where that lies near the starting structure, and from the starting structure too where the guess goes far. A few collinear magnetic orders are tried wherever a moment survives, and the relaxation keeps the starting symmetry unless such an order lowers it. All this is at 0 K, for perfectly ordered crystals, without zero-point energy, spin–orbit coupling, a Hubbard U or long-range dispersion forces. ABINIT's PAW files are the JTH set, which was made with PBE.", "caveats": ["In our tests r²SCAN made most magnetic metals' net moments too large, a few by over half. A weak moment can be several times too large, and even a large one may not be real."]}, "notes": ["In our tests r²SCAN made most magnetic metals' net moments too large, a few by over half. A weak moment can be several times too large, and even a large one may not be real."], "values": {"volume_Å3_per_atom": 13.65, "density_g_per_cm3": 14.79, "formation_energy_eV_per_atom": -0.608, "band_gap_eV": 0.0, "magnetic_order": "antiferromagnetic", "net_spin_moment_μB_per_formula_unit": 0.0, "largest_atomic_spin_moment_μB": 0.3}, "structure": {"cell": {"a": 5.756, "b": 6.743, "c": 2.814}, "sites": [["V", "4g", 0.204, 0, 0], ["Ir", "4j", 0, 0.2834, 0.5]], "relaxed_in": "r²SCAN", "starting_structure": "a measured one from the Crystallography Open Database", "before_relaxation": {"space_group": "Cmmm", "cell": {"a": 5.791, "b": 6.756, "c": 2.796}, "sites": [["V", "4g", 0.22, 0, 0], ["Ir", "4j", 0, 0.28, 0.5]]}}, "measured": ["Measured at an unlisted temperature: a = 5.791 Å, b = 6.756 Å and c = 2.796 Å (Giessen and Grant, Acta Crystallographica 18, 1080, 1965; COD 2310206). The relaxed volume is 0.2% smaller. In the measured cell, the relaxed fractional coordinates put every atom within 0.10 Å of its measured place."], "notes_on_the_results": {"notes": ["Relaxed VIr: space group Cmmm, 4 atoms in the primitive cell, 13.65 Å³ per atom, 14.79 g/cm³", "Neighbours: V has 3 V (1 at 2.35 and 2 at 2.81 Å) and 8 Ir at 2.65 Å. Ir has 8 V at 2.65 Å and 5 Ir (2 at 2.81, 2 at 2.91 and 1 at 2.92 Å).", "Formation energy: −0.608 eV per atom, from bcc V (space group Im-3m) and fcc Ir (space group Fm-3m).", "Magnetism: undecided, since the lowest states are too close to rank with confidence. The results here are for one of them, which is antiferromagnetic, with no net moment. Spins are opposed in all of the V–V pairs at 2.35 Å and in none at 2.81 Å. The spins form (110) layers 1.8 to 2.6 Å apart, two up and two down. The moments within atomic spheres, whose radii are about 0.4 of each atom's shortest bond and so grow with it, are V ±0.30 μB. DFT often gives a metal weak moments that the real one lacks, so these may not be real.", "This is the lowest state found from 14 collinear starts. On the structure relaxed from parallel spins, rougher runs with fewer k-points give the states these energies in meV per V, by the share of V–V pairs that are opposed: this order (all at 2.34 Å and 1/3 at 3.41 Å), −1.3; no moments, 0. With each relaxed and with the full k-points, this state lies 1.3 meV per V below the state without moments.", "Band gap (r²SCAN): none, so it is a metal. The density of states at the Fermi level, averaged over about 0.1 eV, is 0.38 per eV per atom."]}, "run_times": {"this_calculation": ["ABINIT, r²SCAN single point, 18 runs: from 67 s (4 atoms, 432 k-points, light settings) to 72 min (8 atoms, 216 k-points, spin-polarised, light settings) on 16 vCPUs (AMD EPYC), summing to 3.9 h.", "The learned potential PET-OMat, finite-difference Hessian to precondition DFT's relaxation, 4 runs: from 7 s to 12 s (both of those: 4 atoms) on 4 vCPUs (AMD EPYC), summing to 37 s.", "ABINIT, r²SCAN relaxation, 4 runs: from 2.5 min (4 atoms, 350 k-points, 3 steps) to 89 min (8 atoms, 1,008 k-points, spin-polarised, 2 steps) on 16 vCPUs (AMD EPYC), summing to 1.8 h.", "ABINIT, r²SCAN single point with band energies (8 atoms, 1,008 k-points, bands at 305 k-points, spin-polarised): 36 min on 16 vCPUs (AMD EPYC).", "Together these used 102 vCPU-hours."]}}